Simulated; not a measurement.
{"formula": "CoTeO4", "space_group": "P2/m", "property": "Bader charges", "method": {"name": "r²SCAN+U+rVV10 (U = 2.3 eV on Co), with Bader's analysis of the density", "program": "our DFT code", "known_error": "In our tests on over 100 crystals, our DFT code's and VASP's mean charges of an element differed by 0.01 e in the median, and by about 0.3 e at most, in perchlorates, where our DFT code's match a calculation with all the electrons."}, "notes": ["A Bader charge is not an oxidation state: in a salt it's usually smaller, and in an alloy it also counts how the atoms share the space.", "Our own script averages the atoms' charges, and gives any maximum of the density on a bond between two like atoms of a non-metal or metalloid to those atoms.", "The values leave out spin–orbit coupling.", "The remaining notes are on the crystal's structure and ground state.", "In our tests on oxides, the gap in r²SCAN with a U missed measured ones by 0.5 eV on average, and was about as often too wide as too narrow.", "r²SCAN+U+rVV10 can choose the wrong magnetic order, or give one to a crystal that really has none."], "caution": "The crystal's structure or ground state is in some doubt; see the notes after the results.", "values": {"mean_charges_e": {"Co": 1.43, "Te": 3.3, "O": -1.18}, "mean_basin_volumes_Å3": {"Co": 9.8, "Te": 9.2, "O": 13.3}}, "structure": {"cell": {"a": 4.703, "b": 3.059, "c": 5.464, "beta": 113.61}, "sites": [["Co", "1a", 0, 0, 0], ["Te", "1f", 0, 0.5, 0.5], ["O", "2m", 0.2501, 0, 0.7181], ["O", "2n", 0.197, 0.5, 0.2611]], "relaxed_in": "r²SCAN+U+rVV10 (U = 2.3 eV on Co)", "starting_structure": "a calculated one from the Alexandria database"}, "ground_state": {"method": "r²SCAN+U+rVV10", "program": "our DFT code", "energy_above_hull_meV_per_atom": 154, "magnetic_order": "antiferromagnetic"}, "notes_on_the_results": {"notes": ["The remaining notes are on the crystal's structure and ground state.", "The crystal lies 154 meV per atom above another structure of this formula, one from the Materials Project in space group P2_1/c."]}, "run_times": {"this_property": ["Our DFT code, r²SCAN+U+rVV10 single point with Bader charges (12 atoms, 288 k-points, spin-polarised): 21 s on 16 vCPUs (AMD EPYC)."]}}